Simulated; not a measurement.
{"formula": "W2SeS3", "space_group": "Pm", "property": "point defect", "of": {"defect": "Eu on W's site", "site": ["W", "1a", 0, 0, 0]}, "method": {"name": "HSE06 supercell at one k-point, with the atoms held where r²SCAN+rVV10 left them after a search in PBEsol, and corrected for its size", "program": "VASP 6.6.1, with our DFT code for the band gap and the permittivities, and pydefect 0.10.1 for the correction", "known_error": "Levels of a 4f shell weren't checked against measurement, but in r²SCAN Eu's lay 1.1 and 2.9 eV nearer the valence band, in two crystals, than an empirical model of spectra puts them."}, "notes": ["Charges from +1 to −3 were calculated, in a supercell of 48 atoms whose images lie 9.7 Å apart. There, at one mean-value k-point, away from Γ, VASP relaxed 17 defect structures with PBEsol, and then, with r²SCAN+rVV10, the best at each charge that the defect held. A relaxation stops, often at its first step in the second functional, once it is predicted to gain under 4 meV more in the first or 8 meV in the second, and that gain is counted. One that runs out of steps may have up to 50 meV left. The size correction (after Kumagai and Oba) uses a static permittivity of 5.7 to 13.7 by axis. Of two sites it is on the one that is lowest at a charge of −1, by 0.12 eV in PBEsol. Its other charges were started only there, and on another site its levels may differ.", "Each charge's spin was set by Hund's rule.", "The remaining notes are on the crystal's structure and ground state.", "The gap in r²SCAN+rVV10 is typically 20 to 30% too narrow, by our tests.", "With spin–orbit coupling a gap in r²SCAN+rVV10 is usually too narrow, so it needn't be nearer the real one than the gap without."], "caution": "Some of these results are doubtful; see the notes after them.", "values": {}, "structure": {"cell": {"a": 5.544, "b": 3.204, "c": 7.343, "beta": 120.31}, "sites": [["W", "1a", 0, 0, 0], ["W", "1b", 0.4943, 0.5, 0.9994], ["Se", "1a", 0.8442, 0, 0.2696], ["S", "1a", 0.5032, 0, 0.758], ["S", "1b", -0.0016, 0.5, 0.7539], ["S", "1b", 0.3274, 0.5, 0.2443]], "relaxed_in": "r²SCAN+rVV10", "starting_structure": "a calculated one from the Open Quantum Materials Database"}, "ground_state": {"method": "r²SCAN+rVV10", "program": "our DFT code", "energy_above_hull_meV_per_atom": 3, "magnetic_order": "none"}, "notes_on_the_results": {"notes": ["VASP then ran HSE06 on five of the defect's structures and on the perfect cell, with the atoms held. Those are the states that were stable in r²SCAN or might become so, and the hybrid hasn't tested any other charge. The valence-band top is the perfect cell's highest level, moved by r²SCAN's step from its k-point to the true top, and the gap of 1.5 eV is HSE06's by our DFT code. These values leave out spin–orbit coupling, which narrows the ground state's gap by 0.13 eV.", "Its levels in HSE06 aren't settled, since not every run finished soundly.", "Counting from the valence-band top, the study from r²SCAN+rVV10's energies, in the same gap, has (0/−1) at 0.18 eV; (−1/−2) at 0.69 eV; (−2/−3) at 1.53 eV.", "These further numbers aren't settled. By HSE06's own states, at +1, −1 and −2, (−1/−2) lies 0.72 eV above the valence-band top.", "The remaining notes are on the crystal's structure and ground state.", "The crystal's relaxation moved far from the starting structure."]}, "run_times": {"this_property": ["Our DFT code, r²SCAN single point, 2 runs (6 atoms): 7 s (72 k-points) and 13 s (320 k-points) on 4 vCPUs (AMD EPYC).", "Our DFT code, r²SCAN single point with band energies, 3 runs (6 atoms): from 6 s (180 k-points, bands at 4 k-points) to 18 s (72 k-points, bands at 165 k-points) on 4 vCPUs (AMD EPYC), summing to 33 s.", "Our DFT code, HSE06 single point with band energies (6 atoms, 144 k-points, bands at 3 k-points): 67 s on 16 vCPUs (AMD EPYC).", "Our DFT code, r²SCAN DFPT Γ-point phonons, permittivity and Born charges with their ground state (6 atoms, 140 k-points, further k-points of its own for the field's response): 30 s on 16 vCPUs (AMD EPYC).", "pydefect, finite-size charge corrections, 20 runs: 2 to 3 s each on 4 vCPUs, summing to 43 s.", "Its runs, timed or not, include those on the perfect crystal, and the semilocal search for the defect's structures."]}}